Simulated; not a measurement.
{"material": "amorphous Ge₂₅In₁₃Se₆₂", "nominal_atomic_percent": {"Ge": 25.0, "In": 13.0, "Se": 62.0}, "how_its_cells_were_made": "A learned potential (a NEP) cooled 6 melts of about 100 atoms (starting temperature 1200 K) at 0.7 K/ps, under 0.3 GPa, and another, PET-MAD, annealed them. VASP, in r²SCAN+rVV10 without spin, then relaxed each glass's atoms and volume at 0 K. The melts were cooled under a load, which was chosen to bring six trial glasses near their measured densities. So fast a quench leaves more disorder than a real glass has, and the composition may really crystallise or unmix.", "cell": "Number 4 of 6. One cell's values scatter about the glass's.", "atoms_in_the_cell": {"Ge": 25, "In": 14, "Se": 63}, "structure": {"method": "A learned potential's quench, last relaxed in r²SCAN+rVV10 by our DFT code.", "cubic_cell_side_angstrom": 14.317, "positions_angstrom": {"Ge": [[9.22, 11.36, 12.75], [2.21, 4.2, 3.21], [10.54, 1.15, 14.01], [2.79, 0.55, 8.89], [13.36, 6.89, 11.34], [9.9, 1.59, 10.44], [5.06, 11.77, 5.82], [3.88, 3.26, 10.84], [8.35, 7.15, 3.16], [2.29, 5.76, 6.47], [6.31, 0.5, 10.29], [0.37, 12.96, 9.23], [5.03, 0.09, 3.97], [13.25, 4.68, 5.55], [10.12, 2.81, 2.51], [2.53, 2.95, 14.22], [13.96, 9.8, 10.95], [13.57, 10.62, 4.11], [8.96, 12.33, 9.25], [10.74, 12.02, 5.99], [0.94, 5.81, 14.17], [2.72, 11.64, 12.43], [5.22, 9.13, 7.63], [4.51, 12.68, 0.71], [12.33, 13.6, 9.05]], "In": [[13.75, 9.03, 0.12], [6.98, 8.31, 11.14], [7.75, 5.61, 0.37], [4.59, 6.21, 12.96], [6.9, 3.31, 3.55], [6.82, 9.44, 0.16], [2.37, 10.68, 2.33], [11.45, 4.79, 8.92], [11.27, 7.61, 5.45], [11.72, 13.82, 2.56], [9.73, 4.38, 5.74], [0.73, 7.48, 3.4], [13.51, 2.27, 0.91], [6.17, 3.13, 7.35]], "Se": [[3.05, 6.55, 4.26], [8.84, 2.08, 4.89], [4.84, 8.85, 12.7], [3.1, 5.45, 11.03], [0.05, 5.17, 2.12], [7.4, 5.61, 4.76], [12.55, 14.18, 14.23], [10.03, 12.27, 3.81], [8.98, 0.55, 12.34], [7.42, 11.62, 10.82], [8.9, 8.81, 12.82], [7.19, 8.21, 8.58], [9.43, 3.86, 10.28], [3.28, 12.96, 4.67], [12.4, 10.26, 6.21], [5.44, 9.48, 5.26], [7.04, 5.71, 12.21], [12.24, 1.34, 10.22], [13.68, 4.96, 10.13], [1.13, 8.04, 11.52], [2.1, 12.59, 0.45], [0.5, 3.49, 13.11], [12.67, 8.93, 2.64], [2.25, 2.8, 9.14], [8.85, 11.17, 7.19], [5.31, 0.38, 1.62], [5.0, 12.56, 12.75], [1.78, 13.89, 10.96], [3.65, 4.93, 0.75], [12.41, 1.9, 3.34], [11.22, 3.38, 14.12], [11.54, 5.25, 3.93], [7.91, 11.72, 0.48], [4.97, 0.29, 8.1], [1.44, 9.87, 4.7], [6.77, 13.31, 5.2], [13.47, 11.1, 12.86], [12.06, 3.17, 6.98], [4.72, 11.4, 8.16], [6.32, 7.47, 1.88], [1.29, 13.96, 7.31], [9.88, 6.53, 1.5], [8.53, 0.44, 8.75], [0.78, 10.65, 9.07], [9.18, 8.86, 4.5], [14.04, 12.71, 3.31], [4.67, 5.7, 7.38], [7.12, 3.23, 1.01], [9.31, 0.52, 1.61], [6.16, 3.05, 10.23], [11.73, 14.02, 6.78], [1.82, 8.48, 1.01], [11.1, 12.0, 10.22], [12.04, 8.54, 10.27], [0.9, 3.42, 5.29], [1.72, 1.71, 1.73], [13.82, 6.97, 6.09], [4.97, 10.82, 2.09], [12.69, 6.7, 13.65], [3.49, 7.6, 8.26], [9.97, 6.41, 7.51], [3.97, 1.8, 12.74], [4.67, 2.35, 4.61]]}}, "density": {"method": "The volume that VASP's r²SCAN+rVV10 gave after the learned potential's quench.", "known_error": "It was about 4% under the measured density in 32 chalcogenide glasses and films.", "g_per_cm3": 4.75}, "thermal_conductivity": {"method": "Calculated by the harmonic theory of Allen and Feldman, in r²SCAN+rVV10 without spin, by our plane-wave PAW DFT code. That relaxed the cell's atoms again at its volume, to 0.003 eV/Å, and found its force constants by perturbation theory, at 300 eV and Γ. They were interpolated to 4×4×4 wavevectors, with the long-ranged forces of the Born charges. A mode's diffusivity sums its couplings to the others by the heat flux, and we gave that sum's delta function a Gaussian's standard deviation of 0.4 meV, which is four spacings of the lower half of the modes. The modes have Bose–Einstein statistics, and the structure is frozen at every temperature. Anharmonicity, the long free paths of sound waves, any electrons' heat and a film's interfaces are left out.", "known_error": "It usually reads low, and it failed its check on changes. For about 35 chalcogenide glasses and films at room temperature, it gave a median of about 0.75 of the measured value, and 0.6 to 1.15 for eight in ten. Most bulk selenides read about 0.7, as did Ge₂Sb₂Te₅, the best-measured film, while one laboratory's films and two Te-rich glasses mostly read high. It followed the changes among bulk Ge–Ga–Se glasses, but among like tellurides it did worse than assuming none. Other temperatures are unchecked, and many such glasses soften or crystallise below 600 K.", "at_300_k_w_per_m_k": 0.169, "along_x_y_and_z_at_300_k_w_per_m_k": [0.151, 0.18, 0.175], "by_temperature_w_per_m_k": {"100 K": 0.15, "150 K": 0.161, "200 K": 0.165, "250 K": 0.167, "300 K": 0.169, "400 K": 0.17, "500 K": 0.171, "600 K": 0.171}}, "dielectric_response": {"method": "Perturbation theory in r²SCAN+rVV10 by our DFT code, on one shifted k-point, with the ions' part from the harmonic modes at Γ. One soft mode can dominate that part in a cell.", "known_error": "These weren't checked against measurements, and defect levels in a quenched cell's gap can inflate them. In 99 chalcogenide cells the electronic constant was a median 6% above that of a method in VASP, and the static one 9%.", "electronic_dielectric_constant": 7.32, "static_dielectric_constant": 13.4, "mean_born_charges_e": {"Ge": 2.38, "In": 2.79, "Se": -1.56}}, "run_times": ["r²SCAN+rVV10 relaxation, perturbation theory with a field and Allen–Feldman sums in our DFT code (102 atoms): 1,120 s on 16 vCPUs (AMD EPYC)."]}